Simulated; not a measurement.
{"formula": "Ba10CuZn4W5O30", "space_group": "C2/m", "property": "relaxed structure and formation energy", "method": {"name": "r²SCAN", "program": "dft", "known_error": "On oxides and halides in our tests, it missed measured formation enthalpies by 0.07 eV per atom and volumes by 1% on average. Its competing phases and elements may have used any of our builds. Put on one zero, their energies agreed within 0.13 meV per atom in nine of ten, but about one magnetic run in fifty ended in another state."}, "notes": ["A learned potential took the relaxation's first steps, and DFT finished it. No distortion of lower symmetry was looked for, except any that an order of spins or orbitals brings, so the crystal may be unstable against one.", "The values with spin–orbit coupling rest on a further run, with no atom moved and the spins started along c. All the others leave it out.", "The hull is built from a list of measured and predicted phases of these elements, in the same method. Most of those were relaxed by a learned potential and then loosely by DFT, which in a few left the potential's cell as it was.", "In our tests the cohesive energies of 22 transition metals missed by 0.4 eV per atom on average, and a compound carries its elements' errors in proportion.", "A label such as Ba1 counts that element's sites, in the structure's order.", "Our list of phases has no other structure of this formula, so none was compared.", "The relaxed crystal is itself among the listed phases, one from the Materials Project.", "r²SCAN can choose the wrong magnetic order, or give one to a crystal that really has none."], "caution": "Some of these results are doubtful; see the notes after them.", "values": {"formation_energy_eV_per_atom": -2.66, "energy_above_hull_meV_per_atom": 6, "cohesive_energy_eV_per_atom": 5.76, "band_gap_eV": 0.9, "density_g_per_cm3": 7.67, "volume_Å3_per_atom": 13.41, "magnetic_order": "ferromagnetic", "kind_of_order_is_decided_in_this_method": false, "net_moment_μB_per_formula_unit": 1.0, "formation_energy_with_spin_orbit_eV_per_atom": -2.655, "band_gap_with_spin_orbit_eV": 0.89, "dimensions_of_bonding": 3, "is_polar": false, "nearest_neighbours_Å": {"W–O": 1.89, "Cu–O": 2.06, "Zn–O": 2.08, "Ba–O": 2.82}, "neighbours": {"Ba1, Ba2, Ba3, Ba4 and Ba5": "12 O at 2.82 to 2.91 Å [BaO₁₂ cuboctahedron]", "Cu": "6 O (4 at 2.06 and 2 at 2.28 Å) [CuO₆ octahedron, uneven bonds]", "Zn1 and Zn2": "6 O at 2.08 to 2.25 Å [ZnO₆ octahedron]", "W1, W2 and W3": "6 O at 1.89 to 1.95 Å [WO₆ octahedron]", "O1, O3, O4, O5, O6, O8, O9 and O10": "1 W at 1.92 to 1.94 Å, 1 Zn at 2.08 to 2.25 Å (W–O–Zn 179 to 180°) and 4 Ba at 2.82 to 2.91 Å", "O2 and O7": "1 W at 1.89 to 1.95 Å, 1 Cu at 2.06 to 2.28 Å (W–O–Cu 179 to 180°) and 4 Ba at 2.83 to 2.90 Å"}, "shortest_distances_of_other_pairs_Å": {"Ba–Zn": 3.49, "Ba–W": 3.5, "Ba–Cu": 3.51}, "lowest_mixture_of_other_formulas": [{"formula": "Ba2ZnWO6", "space_group": "Fm-3m", "share_of_atoms": 0.8, "formation_energy_eV_per_atom": -2.705, "structure_is_from": "the Materials Project"}, {"formula": "Ba2WO5", "space_group": "Pnma", "share_of_atoms": 0.16, "formation_energy_eV_per_atom": -2.951, "structure_is_from": "the Materials Project"}, {"formula": "CuO", "space_group": "C2/c", "share_of_atoms": 0.04, "formation_energy_eV_per_atom": -0.771, "structure_is_from": "the Materials Project"}], "energy_above_that_mixture_meV_per_atom": 6}, "structure": {"cell": {"a": 18.983, "b": 5.694, "c": 14.075, "beta": 118.15}, "sites": [["Ba", "4i", 0.0018, 0, 0.2501], ["Ba", "4i", 0.2001, 0, 0.051], ["Ba", "4i", 0.1996, 0, 0.5497], ["Ba", "4i", 0.4011, 0, 0.3501], ["Ba", "4i", 0.3988, 0, 0.8485], ["Cu", "2a", 0, 0, 0], ["Zn", "4i", 0.1987, 0, 0.7981], ["Zn", "4i", 0.3977, 0, 0.5972], ["W", "2c", 0, 0, 0.5], ["W", "4i", 0.202, 0, 0.3017], ["W", "4i", 0.401, 0, 0.0989], ["O", "4i", 0.0928, 0, 0.6406], ["O", "4i", 0.1108, 0, 0.1646], ["O", "4i", 0.2959, 0, 0.4424], ["O", "4i", 0.3074, 0, 0.959], ["O", "4i", 0.4943, 0, 0.2383], ["O", "8j", 0.0478, 0.2389, 0.4521], ["O", "8j", 0.0509, 0.2577, 0.9496], ["O", "8j", 0.1465, 0.2612, 0.8536], ["O", "8j", 0.1542, 0.2393, 0.3497], ["O", "8j", 0.2505, 0.2391, 0.254]], "relaxed_in": "r²SCAN", "before_relaxation": {"source": "a calculated one from the Materials Project", "space_group": "C2/m", "cell": {"a": 19.347, "b": 5.833, "c": 14.29, "beta": 119.48}, "sites": [["Ba", "4i", 0, 0, 0.2496], ["Ba", "4i", 0.1997, 0, 0.0499], ["Ba", "4i", 0.2, 0, 0.55], ["Ba", "4i", 0.4, 0, 0.35], ["Ba", "4i", 0.4003, 0, 0.8505], ["Cu", "2a", 0, 0, 0], ["Zn", "4i", 0.2, 0, 0.8], ["Zn", "4i", 0.4, 0, 0.6], ["W", "2c", 0, 0, 0.5], ["W", "4i", 0.1998, 0, 0.2997], ["W", "4i", 0.4001, 0, 0.0999], ["O", "4i", 0.0952, 0, 0.6428], ["O", "4i", 0.1048, 0, 0.1571], ["O", "4i", 0.2951, 0, 0.4426], ["O", "4i", 0.3048, 0, 0.9572], ["O", "4i", 0.4952, 0, 0.2428], ["O", "8j", 0.0476, 0.238, 0.4524], ["O", "8j", 0.0524, 0.262, 0.9476], ["O", "8j", 0.1475, 0.262, 0.8524], ["O", "8j", 0.1524, 0.238, 0.3476], ["O", "8j", 0.2476, 0.238, 0.2524]]}}, "notes_on_the_results": {"notes": ["The lowest orders that were compared lie within 1 meV per magnetic atom of each other, so in this method the crystal would order only below about 10 K, if at all, unless other pairs of spins couple more strongly.", "Through their 12 O, Ba1 and Ba2 each share faces with 6 Ba, 1 Cu, 3 Zn and 4 W, and corners with 12 Ba. Through their 12 O, Ba3 and Ba4 each share faces with 6 Ba, 4 Zn and 4 W, and corners with 12 Ba. Through its 12 O, Ba5 shares faces with 6 Ba, 2 Cu, 2 Zn and 4 W, and corners with 12 Ba. Through its 6 O, Cu shares faces with 8 Ba, and corners with 6 W. Through its 6 O, each Zn shares faces with 8 Ba, and corners with 6 W. Through its 6 O, W1 shares faces with 8 Ba, and corners with 6 Zn. Through its 6 O, W2 shares faces with 8 Ba, and corners with 1 Cu and 5 Zn. Through its 6 O, W3 shares faces with 8 Ba, and corners with 2 Cu and 4 Zn.", "The formation energy is relative to bcc Ba, fcc Cu, hcp Zn, bcc W and O₂ molecules.", "The magnetic order is undecided, since the lowest states are too close to rank with confidence.", "Whether the band gap is direct is left open, since the calculated cell is nearly 5 copies of a smaller one, whose bands it folds together.", "Without a U, the gap in r²SCAN of a compound with moments on an open d shell can be several times too narrow."]}, "run_times": {"relaxation_and_ground_state": ["The learned potential PET-MAD, first guess at the structure, which DFT may not use (50 atoms): 19 s on 4 vCPUs (AMD EPYC).", "r²SCAN single point, 15 runs: from 16 s (50 atoms, 30 k-points, light settings) to 1.9 min (100 atoms, 40 k-points, spin-polarised) on 16 vCPUs, summing to 12 min.", "r²SCAN relaxation (50 atoms, 30 k-points, spin-polarised, 9 steps): 75 s on 16 vCPUs (AMD EPYC).", "r²SCAN single point with band energies, 3 runs (50 atoms, spin-polarised): from 40 s (24 k-points, bands at 20 k-points) to 2.2 min (80 k-points, bands at 87 k-points) on 16 vCPUs (AMD EPYC), summing to 4.5 min.", "r²SCAN+SOC single point with band energies (50 atoms, 24 k-points, bands at 20 k-points): 2.4 min on 16 vCPUs (AMD EPYC).", "Together these used 5.3 vCPU-hours."]}}